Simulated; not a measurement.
{"material": "perovskite CaTiO₃ with 1 Zn for Ti and 2 Ta for Ti in 8 formula units, in the lowest arrangement found, stress-free", "wanted": "its permittivity, soft modes and gap, as a capacitor's dielectric", "series": ["perovskite ATiO₃ with 1 Zn for Ti and 2 Ta for Ti in 8 formula units, in the lowest arrangement found, stress-free: A changes", "perovskite CaTiO₃ with 1 M for Ti and 2 Ta for Ti in 8 formula units, in the lowest arrangement found, stress-free: M changes", "perovskite CaTiO₃ with 1 Zn for Ti in 8 formula units, made neutral, in the lowest arrangement found, stress-free: what makes it neutral changes", "perovskite CaTiO₃ with 1 Zn for Ti and 2 M for Ti in 8 formula units, in the lowest arrangement found, stress-free: M changes"], "method": "Plane-wave PAW DFT in VASP 6.6.1 (a patched build, r10), at 0 K and without spin, in a neutral periodic cell, Ca₈Ti₅ZnTa₂O₂₄. It has a cutoff of 600 eV, mostly the GW potentials, a correction for Pulay stress, and 8 k-points, moved a quarter of a step off Γ. The learned potential PET-MAD relaxed all 6 distinct arrangements of the added and missing atoms. It then searched for distortions from 190 shaken starts, and PBEsol relaxed its lowest 7 minima and went on from the lowest. The arrangements had two searches, of which the second and longer favoured symmetric ones, and replaced the first only if PBEsol put it 3 meV per formula unit lower. As the cell repeats, its added Zn and Ta atoms form endless sheets of sites under 4 Å apart. Each functional relaxed the atoms and the lattice itself, and went on downhill wherever a vibration at Γ was unstable, alone or with a strain, whose stiffness was taken from the learned potential. So only distortions with this cell's period were tried. Force constants are by central differences: along all 117 directions in PBEsol, and along the soft and polar ones (20 in r²SCAN+rVV10 and 21 in the LDA) in the others, with PBEsol's between the rest. Optical permittivities and Born charges are by perturbation theory, which VASP doesn't have for meta-GGAs. So each permittivity that is labelled r²SCAN+rVV10 has that functional's structure and forces, but PBEsol's optical part and Born charges on that structure. For fields of 1 MV/cm, the atoms are relaxed at fixed strain under the field's forces on their zero-field Born charges, with the symmetry that the field leaves. Gaps are on a finer mesh through Γ. A hybrid's is for the r²SCAN+rVV10 structure, as PBEsol's gap there plus the hybrid's change from it on a coarse mesh. The dielectric-dependent hybrid is PBE0 with its share of exact exchange set to 1 over PBEsol's mean optical permittivity there. In r²SCAN+rVV10 the force on an atom of Zn has a numerical ripple as it crosses the real-space grid. That was measured by sliding the whole crystal rigidly, at one k-point, and taken off the force constants, though some of it remains in the structure and in the values in a field. ", "definitions": "Permittivities are relative and at fixed strain, for one domain with classical ions at 0 K, and have no part from moving walls, hopping defects or carriers. a, b and c are the conventional axes of the ideal perovskite structure, as this cell deforms them. Where it shears them, values along a, b and c are along the three perpendicular directions that lie nearest to them. A mean is a third of the trace. A numerical range is for every force constant being 0.1 eV/Å² stiffer or softer, and a permittivity is given as over a value where a direction that carries a dipole is too flat to resolve. The permittivity between two fields is the change in electric displacement over the change in field, each applied to the relaxed cell. An axis's soft mode is the lowest transverse vibration that gives at least a tenth of the ions' permittivity along it, or else the one that gives most. Where several give about a tenth, a slight change in the forces can change which that is. A negative frequency is an imaginary one. A polar distortion is one that allows a polarisation which the ions on their ideal sites wouldn't, and may be only a dopant's off-centring. Shifts are from the nearest ideal sites, less the anions' mean shift. Their polarisation has no part from the electrons, and includes that of the atoms that move around a dopant or vacancy, which isn't ferroelectricity. Space groups hold within 0.012 Å, and coordinations are Hoppe's effective ones. A cell's framework is the bonds of the cations on Ti's sites, up to 1.3 times each one's mean length. The cell counts as its phase while it keeps most of the ideal framework's bonds, gains few others, and keeps roughly its shape, so it may be tilted, distorted, or rebuilt around a dopant.", "known_errors": ["Against measurements, where the first method is judged by marks that were set beforehand. In these checks alone, a cell with any polar distortion counts as having a 1/ε of 0, since none of the measured crystals is ferroelectric.", "1/ε of titanates and KTaO₃ at room temperature, in r²SCAN+rVV10, PBEsol and the LDA: 5 values are off by a mean 46%, 61% and 32%, or with signs −43%, −61% and −12% (mark 20%). That misses. Scored again afterwards, with each polar cell's own permittivity: 5 values are off by a mean 36%, 42% and 32%, or with signs −33%, −41% and −12%.", "1/ε of rutile, titanates and BaZrO₃ under 50 K, in r²SCAN+rVV10, PBEsol and the LDA: 6 values are off by a mean 32%, 49% and 31%, or with signs −27%, −49% and −2.7% (mark 20%). That misses.", "1/ε between undoped oxides or their axes, in r²SCAN+rVV10, PBEsol and the LDA: 20 changes are off by 23%, 24% and 26% of their mean size (mark 50%); the sign is right in 20, 20 and 20 of 20 (mark 80%). That passes. Scored again afterwards, with each polar cell's own permittivity: 20 changes are off by 24%, 26% and 26% of their mean size; the sign is right in 20, 19 and 20 of 20.", "1/ε with doping or alloying, in rutile, perovskites and MgO, where Al in rutile has only a sign, in r²SCAN+rVV10, PBEsol and the LDA: 7 changes are off by 132%, 122% and 136% of their mean size (mark 50%); the sign is right in 8, 5 and 7 of 10 (mark 80%). That misses. Scored again afterwards, with each polar cell's own permittivity: 7 changes are off by 62%, 72% and 63% of their mean size; the sign is right in 8, 6 and 7 of 10.", "Whether a crystal, alloy or strained film is ferroelectric when cold, in r²SCAN+rVV10, PBEsol and the LDA: it's right in 17, 15 and 17 of 19 (mark 80%). That passes.", "SrTiO₃'s permittivity between ±1 MV/cm at room temperature, from a fit that is probably extrapolated, and which of two directions in rutile a field lowers more, in r²SCAN+rVV10, PBEsol and the LDA: 1 value is off by 39%, 54% and 17%, or with signs 39%, 54% and 17% (mark 30%); the sign is right in 1, 1 and 1 of 1 (mark 100%). That misses.", "Undoped oxides' soft modes at room temperature, in r²SCAN+rVV10, PBEsol and the LDA: 11 values are off by a mean 17%, 27% and 15%, or with signs −14%, −27% and −9% (mark 15%). That misses.", "Undoped oxides' lattice constants at room temperature, in r²SCAN+rVV10, PBEsol and the LDA: 12 values are off by a mean 0.2%, 0.3% and 1.2%, or with signs −0.2%, −0.3% and −1.2% (mark 0.5%). That passes.", "Undoped oxides' optical permittivity, which for the first method is PBEsol's on its structure, in r²SCAN+rVV10, PBEsol and the LDA: 7 values are off by a mean 15%, 16% and 15%, or with signs 15%, 16% and 15% (mark 10%). That misses.", "Undoped oxides' gaps, mostly optical ones, in HSE06, the dielectric-dependent hybrid, r²SCAN+rVV10, PBEsol and the LDA: 18 values are off by a mean 8%, 6%, 29%, 42% and 40%, or with signs −2.6%, 3.0%, −29%, −42% and −40% (mark 10%); 11 changes are off by 38%, 20%, 38%, 48% and 43% of their mean size (mark 50%); the sign is right in 10, 11, 10, 9 and 10 of 11 (mark 80%). That passes.", "Undoped CaTiO₃'s permittivity in r²SCAN+rVV10 is about 290 to 590 along its axes, against a measured 170 at room temperature (quoted by Železný and others).", "A ferroelectric cell's permittivity is that of one frozen domain. So a dopant or strain that makes it more polar can lower it here, and yet raise it at room temperature, by bringing the Curie point nearer. No such permittivity has a check against measurements.", "A finer k-mesh moved a soft mode's force constant by up to 0.1 eV/Å² in rutile, anatase and SrTiO₃, which is about 3% of a permittivity of 100, and 30% of one of 1,000. Equivalent axes can differ by as much. Four cases were repeated whole on finer meshes, which moved their gaps by under 1%.", "In the first 63 repeats in Quantum ESPRESSO, with other potentials, PBEsol's 1/ε differed by a median 3%. Soft crystals differed more: KTaO₃'s permittivity was about 330 here and 2,500 there, and BaO's 109 and 75.", "A doped cell is one arrangement, and not an average over them. So the arrangement, and the cell's shape, can decide the sign of a change, and of a trend with the share.", "The learned potential slightly favours polar forms. Of the first 135 cells that were searched again from another seed, two ended lower, by 1 and 4 meV per formula unit. "], "doubts": ["Some of these results are doubtful; see the notes after them."], "static_permittivity_along_a_b_c": {"r²SCAN+rVV10": [58.5, 172, 139], "PBEsol": [62.6, 165, 151], "LDA": [54.3, 170, 132]}, "mean_static_permittivity": {"PBEsol": 126}, "principal_static_permittivities": {"r²SCAN+rVV10": [58.1, 136, 175], "PBEsol": [61.8, 139, 178], "LDA": [53.9, 125, 177]}, "optical_permittivity_along_a_b_c": {"PBEsol on the r²SCAN+rVV10 structure": [5.5, 5.64, 5.63], "PBEsol": [5.49, 5.62, 5.62], "LDA": [5.58, 5.71, 5.7]}, "along b (the most polarisable axis in PBEsol)": {"static_permittivity's_numerical_range": {"r²SCAN+rVV10": [155, 193], "PBEsol": [150, 186], "LDA": [152, 197]}, "permittivity_between_fields_of_±1_MV_per_cm": {"r²SCAN+rVV10": 128, "PBEsol": 137, "LDA": 102}, "polarisation_gained_in_each_field_uC_per_cm2": {"r²SCAN+rVV10": [13.12, 9.39], "PBEsol": [13.97, 10.12], "LDA": [8.95, 8.92]}, "energy_stored_in_each_field_J_per_cm3": {"r²SCAN+rVV10": [4.0, 3.96], "PBEsol": [3.99, 4.12], "LDA": [3.6, 3.82]}}, "soft_mode_along_a_b_c_per_cm": {"r²SCAN+rVV10": [134, 74, 79], "PBEsol": [95, 68, 68], "LDA": [178, 60, 60]}, "its_share_of_the_ions'_permittivity": {"r²SCAN+rVV10": [0.07, 0.57, 0.21], "PBEsol": [0.11, 0.43, 0.28], "LDA": [0.16, 0.43, 0.19]}, "the_cell's_lowest_and_highest_optical_vibration_per_cm": {"PBEsol": [68, 821]}, "gap_eV": {"r²SCAN+rVV10": 2.03, "PBEsol": 1.72, "LDA": 1.57, "HSE06": 3.33, "dielectric-dependent hybrid": 3.4}, "dielectric-dependent_hybrid's_share_of_exact_exchange": 0.179, "space_group": {"r²SCAN+rVV10": "P1, with a polar distortion", "PBEsol": "P1, with a polar distortion", "LDA": "P1, with a polar distortion"}, "a_b_c_A": {"r²SCAN+rVV10": [3.859, 3.847, 3.833], "PBEsol": [3.858, 3.844, 3.828], "LDA": [3.819, 3.806, 3.788]}, "angles_deg": {"r²SCAN+rVV10": [90.1, 90.0, 88.6], "PBEsol": [90.1, 89.9, 88.5], "LDA": [90.2, 89.9, 88.4]}, "volume_per_formula_unit_A3": {"r²SCAN+rVV10": 56.89, "PBEsol": 56.76, "LDA": 55.04}, "mean_polar_shift_of_Ti_along_a_b_c_A": {"r²SCAN+rVV10": [-0.045, -0.01, -0.019], "PBEsol": [-0.047, -0.01, -0.026], "LDA": [-0.038, 0.0, -0.008]}, "polarisation_of_the_ions'_shifts_by_formal_charges_uC_per_cm2": {"PBEsol": 5.0}, "mean_angle_at_the_anions_that_join_octahedra_deg": {"r²SCAN+rVV10": 152.1, "PBEsol": 151.6, "LDA": 150.9}, "what_explains_them_in_r²SCAN+rVV10": {"by_element": {"Ca": {"mean_bond_A": 2.451, "shortest_bond_A": 2.268, "coordination": 7.3, "largest_shift_A": 0.33, "mean_PBEsol_born_charge_along_a_b_c_e": [2.46, 2.48, 2.42]}, "Ti": {"mean_bond_A": 1.956, "shortest_bond_A": 1.844, "coordination": 5.8, "largest_shift_A": 0.12, "mean_PBEsol_born_charge_along_a_b_c_e": [6.05, 6.65, 6.73]}, "Zn": {"mean_bond_A": 2.067, "shortest_bond_A": 2.046, "coordination": 6.0, "largest_shift_A": 0.01, "mean_PBEsol_born_charge_along_a_b_c_e": [2.94, 2.8, 2.79]}, "Ta": {"mean_bond_A": 1.975, "shortest_bond_A": 1.929, "coordination": 5.9, "largest_shift_A": 0.01, "mean_PBEsol_born_charge_along_a_b_c_e": [7.71, 6.9, 6.86]}, "O": {"largest_shift_A": 0.55, "mean_PBEsol_born_charge_along_a_b_c_e": [-2.85, -2.9, -2.9]}}, "framework's_bonds": {"ideal": 48, "lost": 0, "new": 0}, "valence_edge": {"over_the_mean_potential_at_the_oxygen_cores_eV": 122.74, "elements'_shares": {"O": 0.71, "Zn": 0.24}}, "conduction_edge": {"over_the_mean_potential_at_the_oxygen_cores_eV": 124.77, "elements'_shares": {"Ti": 0.93}}}, "changes": {"from": "perovskite CaTiO₃, stress-free", "1000 over the mean static permittivity": {"r²SCAN+rVV10": 6.1, "PBEsol": 7.7, "LDA": 3.2, "methods_agree_on_the_sign": "yes", "note": "In PBEsol this change is only an estimate, since a direction in the cell that it's compared with is too flat to resolve. With a force constant of 0.02 eV/Å² there, 1000 over that cell's permittivity is 0.2, but it could be from 0 to 0.9."}, "the permittivity between fields of ±1 MV/cm along the most polarisable axis": {"r²SCAN+rVV10": -63.0, "PBEsol": -71.0, "LDA": -47.0, "methods_agree_on_the_sign": "yes"}, "the gap, in eV": {"r²SCAN+rVV10": -0.81, "PBEsol": -0.71, "LDA": -0.85, "HSE06": -0.64, "dielectric-dependent hybrid": -0.46, "methods_agree_on_the_sign": "yes"}}, "r²SCAN+rVV10_structure": {"cell_A": [[7.718, 0.091, 0.003], [0.091, 7.693, -0.008], [0.003, -0.008, 7.666]], "fractional_positions": {"Ca": "0.0241 0.0324 0.0088; 0.9886 0.9767 0.4983; 0.0333 0.5119 0.0036; 0.9720 0.4729 0.4883; 0.5255 0.0286 0.0132; 0.4659 0.9857 0.4969; 0.5091 0.5236 0.0017; 0.4762 0.4674 0.4925", "Ti": "0.2501 0.2518 0.2505; 0.2495 0.2457 0.7491; 0.2492 0.7519 0.2456; 0.2393 0.7426 0.7428; 0.7387 0.7532 0.7511", "Zn": "0.7495 0.2499 0.2505", "Ta": "0.7503 0.2504 0.7504; 0.7506 0.7496 0.2490", "O": "0.2821 0.2079 0.9962; 0.0123 0.2957 0.2077; 0.2054 0.9962 0.2859; 0.2175 0.2945 0.5042; 0.0012 0.2929 0.7967; 0.2101 0.0017 0.7124; 0.2019 0.7752 0.0012; 0.0031 0.7049 0.2932; 0.2949 0.5034 0.2155; 0.3023 0.7250 0.5008; 0.0046 0.7081 0.7048; 0.2933 0.5006 0.7872; 0.6910 0.2869 0.9925; 0.4872 0.2029 0.2928; 0.7965 0.9898 0.1975; 0.8085 0.2137 0.5082; 0.5000 0.2076 0.7033; 0.7951 0.9975 0.8008; 0.7803 0.6874 0.9978; 0.4986 0.7950 0.2075; 0.7042 0.5103 0.3042; 0.7228 0.8121 0.5032; 0.5061 0.7929 0.7946; 0.7090 0.5035 0.6998"}}, "notes_on_the_results": {"doubts": ["In r²SCAN+rVV10, PBEsol and the LDA the cell is polar, so its permittivity may be a frozen ferroelectric's, and far from that at room temperature."]}, "run_times": ["a search with the learned potential PET-MAD (40 atoms): 254 s on 16 vCPUs (AMD EPYC).", "a search with the learned potential PET-MAD (40 atoms): 501 s on 32 vCPUs (AMD EPYC).", "PBEsol relaxation in VASP, 8 runs (40 atoms): 281 to 725 s each on 32 vCPUs (AMD EPYC, Intel Xeon).", "PBEsol forces on displaced atoms in VASP, 13 runs (40 atoms): 1,159 to 2,262 s each on 32 vCPUs (AMD EPYC, Intel Xeon).", "r²SCAN+rVV10 relaxation in VASP (40 atoms): 1,538 s on 32 vCPUs (AMD EPYC).", "PBEsol permittivity and Born charges by perturbation theory in VASP, 2 runs (40 atoms): 928 to 1,064 s each on 32 vCPUs (AMD EPYC).", "r²SCAN+rVV10 forces on displaced atoms in VASP, 9 runs (40 atoms): 712 to 2,661 s each on 32 vCPUs (AMD EPYC, Intel Xeon).", "r²SCAN+rVV10 forces on a crystal that slides across the grid in VASP, 2 runs (40 atoms): 642 to 1,912 s each on 16 vCPUs (Intel Xeon).", "r²SCAN+rVV10 relaxation under constant forces in VASP, 5 runs (40 atoms): 787 to 1,970 s each on 32 vCPUs (AMD EPYC, Intel Xeon).", "r²SCAN+rVV10 levels on a fine mesh in VASP (40 atoms): 950 s on 32 vCPUs (AMD EPYC).", "PBEsol relaxation under constant forces in VASP, 2 runs (40 atoms): 398 to 796 s each on 32 vCPUs (AMD EPYC, Intel Xeon).", "PBEsol levels on a fine mesh in VASP, 2 runs (40 atoms): 679 to 1,075 s each on 32 vCPUs (AMD EPYC, Intel Xeon).", "LDA relaxation in VASP (40 atoms): 623 s on 32 vCPUs (AMD EPYC).", "LDA forces on displaced atoms in VASP, 4 runs (40 atoms): 337 to 1,272 s each on 32 vCPUs (AMD EPYC, Intel Xeon).", "LDA permittivity and Born charges by perturbation theory in VASP (40 atoms): 1,652 s on 32 vCPUs (AMD EPYC).", "LDA relaxation under constant forces in VASP, 2 runs (40 atoms): 486 to 660 s each on 32 vCPUs (AMD EPYC).", "LDA levels on a fine mesh in VASP (40 atoms): 872 s on 32 vCPUs (AMD EPYC).", "HSE06 single point in VASP (40 atoms): 2,348 s on 32 vCPUs (AMD EPYC).", "dielectric-dependent hybrid single point in VASP (40 atoms): 1,510 s on 32 vCPUs (AMD EPYC)."]}